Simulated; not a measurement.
{"formula": "K2PdTeSe", "space_group": "Imm2", "property": "spin–orbit splittings at the band edges", "method": {"name": "r²SCAN with spin–orbit coupling", "program": "dft", "known_error": "In our tests on 11 semiconductors with no atom heavier than tellurium, r²SCAN's split-off energies were typically 5% under the measured ones (in Carrier and Wei, arXiv:cond-mat/0403409), while its gaps are usually too narrow, and its spin splittings have had only one test against measurement (Sakano et al., arXiv:1205.3005)."}, "notes": ["The bands, and so the gap, were made self-consistent with spin–orbit coupling, with no atom moved.", "Coordinates of k are in the reciprocal axes of the conventional cell.", "The remaining notes are on the crystal's structure and ground state.", "Without spin–orbit coupling, a narrow gap in r²SCAN+rVV10 of a compound of Sb, Te, Hg or Tl can be too wide as well as too narrow.", "With spin–orbit coupling a gap in r²SCAN+rVV10 is usually too narrow, so it needn't be nearer the real one than the gap without."], "values": {"r²SCAN_gap_without_the_coupling_eV": 0.91, "r²SCAN_gap_with_the_coupling_eV": 0.79, "valence_top_at": "near k = (0.08, 0, 0)", "conduction_bottom_at": "near k = (0.26, 0, 0.5)", "valence_spin_splitting_meV": 120, "valence_spin_splitting_coefficient_α_eV_Å": 0.58, "conduction_spin_splitting_meV": 58}, "structure": {"cell": {"a": 3.868, "b": 9.914, "c": 7.62}, "sites": [["K", "4d", 0, 0.1971, 0], ["Pd", "2a", 0, 0, 0.4733], ["Te", "2b", 0, 0.5, 0.2066], ["Se", "2b", 0, 0.5, 0.7603]], "relaxed_in": "r²SCAN+rVV10", "starting_structure": "a calculated one from the Open Quantum Materials Database"}, "ground_state": {"method": "r²SCAN+rVV10", "program": "dft", "energy_above_hull_meV_per_atom": 14, "magnetic_order": "none"}, "notes_on_the_results": {"notes": ["Without the coupling, neither edge is a threefold level that lies clear of the other bands, so no split-off energy is given.", "Spins at the valence edge: the band's two branches lie 116 meV apart. The edge lies 0.135 Å⁻¹ from Γ, where time reversal makes them meet, and 44 meV higher than the band there. Near Γ they part by 2αk, with a linear coefficient α of 0.58 eV Å along [1 0 0], 0.07 along [0 1 0], and next to nothing at right angles to both. The spins keep mostly to one axis, along [0 1 0]. Their component along it makes up 99% of their squared length, with each direction of k weighted by its splitting squared. Rashba's pattern makes up 60% of the spins' squared length, with the same weights.", "Spins at the conduction edge: the band's two branches lie 58 meV apart, with their spins along [0 1 0]. The edge is a valley away from the k-points at which time reversal makes them meet, so it has no linear coefficient."]}, "run_times": {"this_property": ["r²SCAN single point, 2 runs (5 atoms): 4 s (72 k-points) and 7 s (288 k-points) on 4 vCPUs (AMD EPYC).", "r²SCAN single point with band energies, 5 runs (5 atoms, 72 k-points): from 5 s (bands at 22 k-points) to 8 s (bands at 102 k-points) on 4 vCPUs (AMD EPYC), summing to 31 s.", "r²SCAN+SOC single point with band energies (5 atoms, 72 k-points, with a search for the band edges over many further k-points): 18 s on 16 vCPUs (Intel Xeon).", "Together these used 7.6 vCPU-minutes."]}}